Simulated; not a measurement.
{"formula": "C15H15F3N2O2S", "space_group": "P-1", "property": "effective masses", "method": {"name": "r²SCAN+rVV10 without spin–orbit coupling or phonons, as the bare bands' conductivity masses, averaged over each edge's carriers at 300 K", "program": "The DFT code and BoltzTraP2 26.3.1"}, "notes": ["A carrier's mass is the harmonic mean over directions.", "The distance to the next band is the least at one k-point, among the states within 0.1 eV of the edge.", "A density-of-states mass gives the effective density of states at 300 K, and can lie under the conductivity mass where a band isn't parabolic.", "Values are capped at 50 mₑ. A heavier mass is only rough, and the interpolation's noise can make it far too light.", "Coordinates of k are in the reciprocal axes of the conventional cell.", "The remaining notes are on the crystal's structure and ground state.", "In a crystal of molecules, the gap in r²SCAN+rVV10 was typically 35 to 45% narrower than by G₀W₀ in our tests."], "caution": "Some of these results are doubtful; see the notes after them.", "structure": {"cell": {"a": 7.19, "b": 9.17, "c": 12.319, "alpha": 73.96, "beta": 88.47, "gamma": 69.01}, "sites": [["C", "2i", 0.0044, 0.3922, 0.1432], ["C", "2i", 0.005, 0.2182, 0.6768], ["C", "2i", 0.1158, 0.4886, 0.1632], ["C", "2i", 0.1185, 0.6978, 0.2421], ["C", "2i", 0.1311, 0.2265, 0.1335], ["C", "2i", 0.147, 0.13, 0.3498], ["C", "2i", 0.1821, 0.8023, 0.9134], ["C", "2i", 0.197, 0.5656, 0.8573], ["C", "2i", 0.2201, 0.1031, 0.2484], ["C", "2i", 0.2291, 0.0142, 0.4527], ["C", "2i", 0.3458, 0.412, 0.8423], ["C", "2i", 0.3773, 0.9578, 0.2514], ["C", "2i", 0.3852, 0.8702, 0.4543], ["C", "2i", 0.4599, 0.8417, 0.3536], ["C", "2i", 0.4651, 0.7401, 0.5636], ["H", "2i", 0.0172, 0.3077, 0.5999], ["H", "2i", 0.0265, 0.243, 0.349], ["H", "2i", 0.0662, 0.8565, 0.3469], ["H", "2i", 0.0873, 0.0763, 0.0386], ["H", "2i", 0.1544, 0.139, 0.7162], ["H", "2i", 0.1312, 0.7841, 0.1634], ["H", "2i", 0.1726, 0.0361, 0.5314], ["H", "2i", 0.2559, 0.2346, 0.0825], ["H", "2i", 0.2686, 0.6171, 0.2793], ["H", "2i", 0.2989, 0.3092, 0.8765], ["H", "2i", 0.3612, 0.4254, 0.752], ["H", "2i", 0.4316, 0.6423, 0.8702], ["H", "2i", 0.4355, 0.9359, 0.1729], ["H", "2i", 0.4169, 0.2703, 0.644], ["H", "2i", 0.4911, 0.3865, 0.8827], ["O", "2i", 0.0157, 0.6009, 0.2148], ["O", "2i", 0.289, 0.4645, 0.1397], ["N", "2i", 0.0116, 0.1671, 0.0746], ["N", "2i", 0.2811, 0.6727, 0.8736], ["S", "2i", 0.3057, 0.9101, 0.9484], ["F", "2i", 0.3379, 0.3463, 0.4339], ["F", "2i", 0.3734, 0.6294, 0.5816], ["F", "2i", 0.4365, 0.799, 0.6534]], "relaxed_in": "r²SCAN+rVV10", "starting_structure": "a measured one from the Crystallography Open Database"}, "values": {"electron_mass_mₑ": 5.3, "electron_masses_by_direction_mₑ": {"at 18° from [1−10]": 3.3, "at 8° from [110]": 4.9, "at 10° from the normal to the ab plane": 15}, "electron_density_of_states_mass_mₑ": 4.3, "effective_density_of_conduction_states_at_300_K_per_cm3": 2.3e+20, "conduction_bottom_at": "Γ", "distance_to_the_next_conduction_band_eV": 0.05, "hole_mass_mₑ": 16, "hole_masses_by_direction_mₑ": {"at 7° from a": 7.3, "at 18° from the normal to the ac plane": 22, "normal to the ab plane": "over 50"}, "hole_density_of_states_mass_mₑ": 10, "effective_density_of_valence_states_at_300_K_per_cm3": 7.9e+20, "valence_top_at": "zone-boundary point k = (0.5, 0.5, 0)", "distance_to_the_next_valence_band_eV": 0.05}, "ground_state": {"method": "r²SCAN+rVV10", "program": "dft", "energy_above_hull_meV_per_atom": 235, "magnetic_order": "none"}, "notes_on_the_results": {"notes": ["Holes, whose edge lies at the zone-boundary point k = (0.5, 0.5, 0): 7.28 mₑ at 7° from a, 22.1 at 18° from the normal to the ac plane and 2500 normal to the ab plane, with a harmonic mean of 16.4. Their density-of-states mass, with all bands and valleys, is 9.99 mₑ. At the edge's own wavevector, the next band lies 0.08 eV lower. Among the states within 0.1 eV of the edge, that vertical distance falls to about 0.05 eV.", "HSE06 puts the valence top at zone-boundary point k = (0.5, 0.5, 0.5), so the holes' masses may differ from these."], "on_the_method": {"known_error": "We have no test on crystals of molecules or on bands as narrow as its electrons' and holes', whose masses depend strongly on the functional, and whose real carriers often hop as small polarons."}}, "run_times": {"this_property": ["r²SCAN+rVV10 single point with band energies, 6 runs (76 atoms, 18 k-points): from 8 s (bands at 1 k-point) to 1.7 min (bands at 320 k-points) on 16 vCPUs, summing to 4.3 min.", "BoltzTraP2, band interpolation and Boltzmann transport (76 atoms, 7 bands, 323 irreducible k-points): 3 s on 4 vCPUs (AMD EPYC).", "Together these used 69 vCPU-minutes."]}}